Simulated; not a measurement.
{"formula": "Rb2CrCl4F2", "space_group": "Fmmm", "property": "altermagnetism and spin splitting", "method": {"name": "r²SCAN+U+rVV10 (U = 1 eV on Cr)", "program": "dft", "known_error": "Its classing of a given order agreed with a second analysis for all 137 antiferromagnets in our tests, so it is as sure as the calculated order and structure."}, "notes": ["The remaining notes are on the crystal's structure and ground state.", "In our tests on five chlorides and bromides, the gap in r²SCAN with a U was up to 1.5 eV too narrow. We have tested no fluoride, whose gap may be several eV too narrow.", "r²SCAN+U+rVV10 can choose the wrong magnetic order, or give one to a crystal that really has none.", "With a U, an order of the d orbitals can distort a crystal far more than it really does."], "structure": {"cell": {"a": 9.186, "b": 9.557, "c": 9.865}, "sites": [["Rb", "8f", 0.25, 0.25, 0.25], ["Cr", "4a", 0, 0, 0], ["Cl", "8h", 0, 0.2407, 0], ["Cl", "8i", 0, 0, 0.2364], ["F", "8g", 0.1947, 0, 0]], "relaxed_in": "r²SCAN+U+rVV10 (U = 1 eV on Cr)", "starting_structure": "a calculated one, made by putting other elements into a structure from the Materials Project or the Crystallography Open Database and relaxing it with the learned potential PET-OMat"}, "values": {"is_altermagnet": false, "largest_spin_moment_within_a_sphere_μB": 1.64}, "ground_state": {"method": "r²SCAN+U+rVV10", "program": "dft", "energy_above_hull_meV_per_atom": 75, "magnetic_order": "antiferromagnetic"}, "notes_on_the_results": {"notes": ["In the calculated order, spins are parallel out to 6.63 Å, and opposed in all of the Cr–Cr pairs at 6.74 Å and in all at 6.87 Å. The real crystal's pattern can be another.", "It isn't an altermagnet, since a translation takes one spin's atoms to the other's, which makes the two spins' bands the same at every k-point. None of the orders that were searched is one.", "The remaining notes are on the crystal's structure and ground state.", "The crystal's relaxation began in space group I4/mmm with 9 atoms in the primitive cell, and didn't keep that symmetry."]}}